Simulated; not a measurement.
{"fragment": "Al(CH3)3", "formula": "AlC3H9", "covered_by": "(CH3)3CN*, 5 in the cell, or 2.9 a nm²", "face": "Mo(110)", "about": "Part of a network of reactions for the thermal atomic layer deposition of Mo on itself. The slab was cut from the crystal at rev-vdW-DF2's lattice (a = 3.149 Å), and is 6.7 Å thick, with its lowest 50% of atoms held. In rev-vdW-DF2's tests of this slab with Cl, CO and an adatom, a finer k-mesh than the energies' moved an energy of adsorption by up to 0.03 eV (1.5%), a wider cell (where the site was the same) by 0.02 eV (0.8%), and more held layers by 0.02 eV (0.9%), where the percentages are of those energies' mean size. ", "method": "Plane-wave PAW DFT in our DFT code. rev-vdW-DF2 made the structures and vibrations, from starts that learned potentials proposed, and r²SCAN+rVV10, optB88-vdW and RPBE are single points on those structures. optB88-vdW is close kin to rev-vdW-DF2, so their agreement shows little. RPBE has no dispersion, so it binds large fragments too weakly, to the slab and to each other. A star marks what is adsorbed. Energies are electronic, with no zero-point energy unless they say so. PET-MAD ran with D3 dispersion. The slab is Mo100, with its lowest 50 atoms held, in a cell of 1.75 nm² by 27.5 Å, with a dipole correction. Its k-mesh is 2×2 shifted for structures and 3×3 for energies, which are extrapolated from a Gaussian smearing of 0.2 eV. Each energy had a search for lower electronic states. rev-vdW-DF2's also tested for a magnet, and the other methods have spin only where it found one. In a bond or a structure the slab's atoms are marked (s) and the layer's (l), and z is from the slab's highest atom under the layer alone. Atoms count as bonded within 1.22 times the sum of their covalent radii plus 0.1 Å, and hollows of different stacking aren't told apart. Wavenumbers are with the slab held still, so by the reduced mass the stretch of a bond to one of its atoms is too low, by up to about half where that atom is much the lighter. The layer is held still too, so the stretch of a heavy atom's bond to one of its light atoms can be several times too low. The layer's copies are spectators, and whatever the equation names is added to them. Every structure has that same count, which stay whole on the slab but are arranged anew, and its energy is taken against the layer alone, as its own search arranged it, which needn't be the lowest way. What is added can squeeze the spectators into the rest of a small cell, which can cost more than on a wide face at this coverage. Only a metal atom that is added, bare or in a complex, may bond to spectators, and not if one of its ligands is their like. Any other bond to one counts as another species, and so as another step. Whether such a layer would form, or last at a process's temperature, isn't tested here.", "the_layer_alone_in_rev-vdW-DF2": {"copies_by_their_bonds": {"N to 3 Mo": 5}}, "known_errors": ["Against 9 binding energies of H, O and small molecules on Ru, Rh and Ir, derived from measurements, the mean absolute error was 0.33 eV (29% of the mean size) in rev-vdW-DF2, 0.49 (43%) in r²SCAN+rVV10, 0.33 (29%) in optB88-vdW and 0.29 (25%) in RPBE. In rev-vdW-DF2, all of them were too strong. RPBE's error is mostly that of NH₃ and two alkanes, which it binds too weakly or not at all. In rev-vdW-DF2, 7 differences between them of over 0.2 eV (0.61 on average) were 25% off, and 100% had the right sign. So rev-vdW-DF2 missed our pass mark (0.2 eV and 25%, with differences under 50% off and 85% right in sign). Trends between faces are barely tested. No measured case had a halogen, a precursor or a large ligand, or was on Mo or a compound.", "In all 26 whole reactions that were checked against tabulated enthalpies (of metal halides, carbonyls and RuO₄), all four methods put the way from the gaseous precursor to the film too far uphill, by a mean 1.6 to 1.9 eV a molecule (47% to 57% of the mean size). Their spread doesn't show this error, and how it's shared among the steps is unknown.", "That check is of clean faces. Among spectators only two values were checked, water's binding among O on Ru and CO's barrier to burning among O on Rh (with 0.44 of a layer, against the measured 0.5), and the mean absolute error was 0.18 eV (20% of the mean size) in rev-vdW-DF2, 0.33 (37%) in r²SCAN+rVV10, 0.18 (21%) in optB88-vdW and 0.27 (30%) in RPBE. These are too few for a pass.", "A lower arrangement may exist. A fragment that is no step's reactant has seldom had such a start.", "Of 161 random states and tops on covered faces, a search twice as long from another seed found one lower by over 0.1 eV for 29 (18%), by 1.12 eV at most, and only a higher one for 25. It found one for 1 of the 2 that had none.", "In 14 random cases with no spin in the narrower cells, VASP's r²SCAN+rVV10 gave the saddles' heights over their two ends within 0.008 eV of this program's on average (1.0% of their mean size), and 0.04 eV at worst."], "search": "The learned potential PET-MAD relaxed 56 starts, and then 32 changes to the lowest. The starts brought the free molecule down onto the layer or into a hole in it, or took its poses from the clean face, so a lower form may lie behind a barrier. Some were set aside, as it broke up (5 starts). Another learned potential relaxed the lowest again. DFT relaxed 5 of the proposed structures.", "reaction": "Al(CH3)3(g) → Al(CH3)3*", "its_energy_eV": {"covered": {"rev-vdW-DF2": -0.68, "r²SCAN+rVV10": -1.05, "optB88-vdW": -0.63, "RPBE": 1.73, "range": "2.78 eV, 272% of their mean size (0.42 eV without RPBE)", "signs": "differ, but only by RPBE's"}, "clean": {"rev-vdW-DF2": -1.86, "r²SCAN+rVV10": -2.17, "optB88-vdW": -1.77, "RPBE": -0.57}}, "rise_from_the_clean_face_eV": {"rev-vdW-DF2": 1.18, "r²SCAN+rVV10": 1.12, "optB88-vdW": 1.14, "RPBE": 2.29, "range": "1.17 eV, 82% of their mean size (0.06 eV without RPBE)", "signs": "agree"}, "in_rev-vdW-DF2": {"bonded": "Al to 3 Mo; C to 1 Mo (×2); H to 1 Mo (×2)", "bonded_on_the_clean_face": "Al to 3 Mo; C to 1 Mo (×3)", "bonds_to_the_slab_Å": {"Al1–Mo(s)": [2.73, 2.82, 2.83], "C2–Mo(s)": [2.46], "H5–Mo(s)": [2.14], "C10–Mo(s)": [2.47], "H12–Mo(s)": [2.16]}, "own_bonds_Å": {"Al1–C2": 2.06, "Al1–C6": 2.0, "Al1–C10": 2.06}, "bader_charge_e": -0.2, "bader_charges_e": {"Al1": 1.99, "C2": -0.71, "C6": -0.66, "C10": -0.7}, "work_function_eV": {"the_layer_alone": 3.5, "with_it": 3.48}, "wavenumbers_cm-1": "73 84 150 156 182 187 209 219 231 264 267 329 498 511 562 580 593 616 664 673 698 1155 1206 1233 1273 1290 1390 1398 1404 1409 2592 2608 2925 2952 2964 3000 3015 3033 3038", "to_the_nearest_spectators_Å": ["H13–H(l) 2.05", "H4–H(l) 2.10", "Al1–H(l) 2.88"], "structure_Å": "Al1 0.00 0.00 2.23; C2 1.97 0.51 2.51; H3 1.95 1.31 3.27; H4 2.33 -0.41 2.99; H5 2.85 0.81 1.87; C6 -1.07 0.70 3.77; H7 -2.12 0.87 3.51; H8 -0.67 1.66 4.15; H9 -1.04 -0.02 4.61; C10 0.13 -2.04 2.52; H11 -0.69 -2.31 3.18; H12 0.28 -2.95 1.86; H13 1.06 -2.02 3.11; Mo(s) -0.16 -1.82 0.08; Mo(s) -1.03 0.75 -0.18; Mo(s) 1.67 0.78 0.08; H(l) 2.66 -3.28 2.90; H(l) 4.10 0.16 3.96; H(l) -2.48 -1.38 2.72"}, "notes": ["Some of the clean face's values are from a cell of another width."], "doubts": ["Some of these results are doubtful; see the notes after them."], "notes_on_the_results": {"doubts": ["In rev-vdW-DF2 1 of 5 starts of Al(CH3)3* didn't stay as they were. The lowest of those became Al(CH3)2* + CH3*, 0.19 eV below the given state, which may be short-lived.", "In rev-vdW-DF2 3 of 5 starts of Al(CH3)3* on the clean face didn't stay as they were. The lowest of those became Al(CH3)* + 2 CH3*, 1.31 eV below the given state, which may be short-lived."]}, "run_times": ["a search for a fragment's layers with the learned potential PET-MAD (226 atoms): 4,236 s on 16 vCPUs (AMD EPYC).", "anneals by molecular dynamics, and relaxations with a learned potential, and not DFT (170 atoms): 142 s on one shared H100.", "relaxations with a learned potential, and not DFT, 2 runs (170 to 183 atoms): 2 s each on one shared H100.", "rev-vdW-DF2 relaxation of a slab in our DFT code, 9 runs (170 to 183 atoms): 277 to 1,967 s each on 16 vCPUs (AMD EPYC, Intel Xeon).", "a run of our DFT code that needed more memory, 4 runs (170 to 183 atoms): 297 to 368 s each on 16 vCPUs (AMD EPYC).", "rev-vdW-DF2 single point on a slab in our DFT code, with a search for lower electronic states, 4 runs (170 to 183 atoms): 303 to 582 s each on 32 vCPUs (AMD EPYC, Intel Xeon).", "a search for a fragment's poses with the learned potential PET-MAD (113 atoms): 751 s on 16 vCPUs (AMD EPYC).", "a search for a fragment's poses among spectators with the learned potential PET-MAD (183 atoms): 2,601 s on 16 vCPUs (AMD EPYC).", "r²SCAN+rVV10 single point on a slab in our DFT code, with a search for lower electronic states, 4 runs (170 to 183 atoms): 345 to 435 s each on 16 vCPUs (AMD EPYC).", "optB88-vdW single point on a slab in our DFT code, with a search for lower electronic states, 4 runs (170 to 183 atoms): 108 to 340 s each on 16 vCPUs (AMD EPYC, Intel Xeon).", "RPBE single point on a slab in our DFT code, with a search for lower electronic states, 4 runs (170 to 183 atoms): 95 to 346 s each on 16 vCPUs (AMD EPYC, Intel Xeon).", "rev-vdW-DF2 single point on a slab in our DFT code, with a search for lower electronic states, 2 runs (170 atoms): 82 to 106 s each on 16 vCPUs (AMD EPYC).", "rev-vdW-DF2 force constants of an adsorbate by finite differences in our DFT code, 3 runs (183 atoms): 2,562 to 2,887 s each on 16 vCPUs (Intel Xeon).", "rev-vdW-DF2 relaxation with a molecule's height held in our DFT code, with the learned potential PET-MAD choosing the steps (183 atoms): 383 s on 16 vCPUs (AMD EPYC)."]}